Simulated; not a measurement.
{"formula": "SnO2", "space_group": "I4_1/amd", "property": "electric field gradients and quadrupole couplings", "method": {"name": "r²SCAN", "program": "dft", "known_error": "In our tests on 74 crystals, 83 quadrupole couplings of various elements lay typically 10% from the measured ones, and within 25% four times in five, though small ones can be far off."}, "notes": ["The gradients are for atoms at rest. Vzz is the tensor's principal value of largest size. A coupling is the size of eQVzz/h, for the isotope's tabulated quadrupole moment Q (Stone, IAEA, INDC(NDS)-0833, 2021).", "Spin–orbit coupling is left out, which can move the gradients at and beside Sn. In our tests it moved some heavy elements' by next to nothing, and Bi's in Bi₂Se₃ by over half.", "The remaining notes are on the crystal's structure and ground state.", "The gap of an oxide of Zn, Cd, In or tetravalent Sn in r²SCAN is often half the real one."], "values": {"sites": {"Sn": {"Vzz_1e21_V_per_m2": -2.06, "asymmetry": 0.0}, "O": {"Vzz_1e21_V_per_m2": -9.65, "asymmetry": 0.37, "Vzz_axis": "at right angles to c", "isotope": "17O", "quadrupole_coupling_size_MHz": 5.97, "highest_NQR_line_MHz": 1.75}}}, "structure": {"origin_choice": 2, "cell": {"a": 3.999, "c": 10.202}, "sites": [["Sn", "4a", 0, 0.75, 0.125], ["O", "8e", 0, 0.25, 0.0787]], "relaxed_in": "r²SCAN", "starting_structure": "a calculated one from the Alexandria database"}, "ground_state": {"method": "r²SCAN", "program": "dft", "energy_above_hull_meV_per_atom": 86, "magnetic_order": "none"}, "notes_on_the_results": {"notes": ["By Löwdin's projections, O's p orbital along the axis of Vzz holds 1.87 electrons, and the two across it 1.61 each on average. These counts move charge from anions to cations, so they compare only between sites with like neighbours, and to about 0.03 electron. In our tests such counts followed large changes of a gradient, but not always those of about 10%.", "The remaining notes are on the crystal's structure and ground state.", "The crystal lies 86 meV per atom above another structure of this formula, one from the Materials Project in space group P4_2/mnm."]}, "run_times": {"this_property": ["r²SCAN single point with electric field gradients (6 atoms, 512 k-points): 5 s on 4 vCPUs (AMD EPYC).", "r²SCAN single point (6 atoms, 512 k-points): 7 s on 4 vCPUs (AMD EPYC).", "Together these used 48 vCPU-seconds."]}}